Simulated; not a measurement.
{"formula": "Sr3Mn2O8", "space_group": "R-3m", "property": "dielectric response", "method": {"name": "r²SCAN+U (U = 1.7 eV on Mn) finite displacements for the vibrations and the Born charges, by forces and Berry phases, and HSE06 perturbation theory for the electronic permittivity, at 0 K, in its magnetic order and averaged over that order's domains", "program": "dft", "known_error": "In our tests of this method on magnetic insulators in which HSE06 gave a value, most of them with a U, the electronic permittivity was typically 5% from the measured one (12 crystals, whose mean errors reached 10%), and the static one typically 7% (15, many measured at room temperature, whose mean errors reached 21%)."}, "notes": ["Perturbation theory here doesn't take r²SCAN with spin, so the electronic permittivity is HSE06's, on the same structure.", "The indices and the reflectance, at normal incidence, hold well below the gap and above the vibrations, and the polarisability is by Clausius and Mossotti's relation. A single permittivity is a mean over directions, and the single index and the reflectance follow from the mean electronic permittivity. The principal indices are listed lowest first, and the birefringence is their spread.", "Tensors have x along a and y in the plane of a and b, and a Born tensor is that of the atom at its site's listed position, with a row for each direction of the field. An element's sites are numbered in the structure's order.", "The listed frequencies are harmonic, at Γ and transverse, with each degenerate set given once, and a negative one is imaginary. Stability away from Γ wasn't calculated.", "The remaining notes are on the crystal's structure and ground state.", "In our tests on oxides, the gap in r²SCAN with a U missed measured ones by 0.5 eV on average, and was about as often too wide as too narrow.", "r²SCAN+U can choose the wrong magnetic order, or give one to a crystal that really has none."], "caution": "Some of these results are doubtful; see the notes after them.", "values": {"static_permittivity": null, "electronic_permittivity": 3.72, "ionic_permittivity": null, "refractive_index": 1.93, "principal_refractive_indices": [1.928, 1.93, 1.93], "birefringence": 0.002, "reflectance_below_the_gap": 0.101, "electronic_polarisability_Å3_per_formula_unit": 20.2, "static_permittivity_tensor": null, "electronic_permittivity_tensor": [[3.72, 0, 0], [0, 3.72, 0], [0, 0, 3.72]], "born_charges_e": [{"site": "Sr1", "mean": 2.56, "tensor": [[2.84, 0, 0], [0, 2.84, 0], [0, 0, 2.02]]}, {"site": "Sr2", "mean": 2.93, "tensor": [[2.67, 0, 0], [0, 2.67, 0], [0, 0, 3.46]]}, {"site": "Mn", "mean": 3.29, "tensor": [[3.24, 0, 0], [0, 3.24, 0], [0, 0, 3.39]]}, {"site": "O1", "mean": -1.74, "tensor": [[-1.05, 0, 0], [0, -1.05, 0], [0, 0, -3.12]]}, {"site": "O2", "mean": -1.92, "tensor": [[-2.48, 0.67, 0.49], [0.67, -1.71, -0.28], [0.49, -0.28, -1.58]]}], "infrared_active_frequencies_cm-1": [-29, 99, 167, 181, 198, 313, 334, 360, 778, 818, 871], "permittivity_that_each_adds": null, "other_optical_frequencies_cm-1": [34, 104, 125, 134, 134, 178, 211, 318, 347, 416, 768, 835, 849], "highest_polar_longitudinal_frequency_cm-1": 937}, "structure": {"cell": {"a": 5.523, "c": 20.246}, "sites": [["Sr", "3a", 0, 0, 0], ["Sr", "6c", 0, 0, 0.2044], ["Mn", "6c", 0, 0, 0.4062], ["O", "6c", 0, 0, 0.3238], ["O", "18h", 0.1661, 0.8339, 0.5651]], "relaxed_in": "r²SCAN+U (U = 1.7 eV on Mn)", "starting_structure": "a guess, made by putting other elements into another crystal's structure, and relaxing or resizing it with learned potentials"}, "ground_state": {"method": "r²SCAN+U", "program": "dft", "energy_above_hull_meV_per_atom": 30, "magnetic_order": "antiferromagnetic"}, "notes_on_the_results": {"notes": ["The static permittivity is too unsure to count as a result. A vibration at Γ is imaginary, at 29i cm⁻¹, so in r²SCAN+U the crystal would distort, unless zero-point motion or heat holds it. The ions' response holds only at a minimum. Moving the atoms along the vibration at 29i cm⁻¹ would lower the space group to Cm or C2, or further, depending on how its components are combined. From the electrons and the real vibrations alone, the static permittivity would be 17.0 in the plane of a and b and 10.0 along c, with a mean of 14.7. That leaves out a polar vibration that came out imaginary or at zero, so a real crystal's value may be far higher for a field along that vibration's dipole.", "The lowest optical vibration's kinetic energy is 52% Sr and 46% O, and the highest one's 90% O and 10% Mn.", "By site, the lowest vibration's kinetic energy is 51% Sr1 and 40% O1.", "The structure's symmetry forbids piezoelectricity.", "For comparison, the crystal was relaxed again and calculated wholly in PBEsol, with a U of 3.9 eV on Mn. Its volume there is 1.8% smaller. Its gap on the k-mesh is then 1.88 eV. That gives a mean electronic permittivity of 4.39 and no firm static one, with the lowest vibration at 47i cm⁻¹. That relaxation, and any run in PBEsol with phonons or Berry phases, count in this record's times, but not in its values."]}, "run_times": {"this_property": ["r²SCAN+U finite-difference Γ-point phonons with their ground state (26 atoms, 50 k-points, spin-polarised): 3.9 min on 16 vCPUs (AMD EPYC).", "r²SCAN+U single point with Berry-phase polarisation, 25 runs (26 atoms, 108 k-points, spin-polarised): 22 s to 1.9 min each on 16 vCPUs, summing to 27 min.", "HSE06 single point (26 atoms, 15 k-points, spin-polarised): 2.3 min on 16 vCPUs (AMD EPYC).", "HSE06 DFPT permittivity and Born charges with their ground state (26 atoms, 15 k-points, further k-points of its own for the field's response, spin-polarised): 8.2 min on 32 vCPUs (Intel Xeon).", "PBEsol+U single point, 2 runs (26 atoms, 30 k-points, spin-polarised): 44 to 46 s each on 4 vCPUs (Intel Xeon).", "PBEsol+U single point (26 atoms, 120 k-points, spin-polarised): 22 s on 16 vCPUs (Intel Xeon).", "PBEsol+U search for the lowest filling of the orbitals (26 atoms, 9 k-points, spin-polarised, light settings): 24 s on 4 vCPUs (Intel Xeon).", "PBEsol+U relaxation (26 atoms, 30 k-points, spin-polarised, 6 steps): 9 s on 16 vCPUs (AMD EPYC).", "PBEsol+U single point with band energies, 2 runs (26 atoms, 120 k-points, spin-polarised): 47 s (bands at 23 k-points) and 50 s (bands at 79 k-points) on 16 vCPUs (Intel Xeon).", "PBEsol+U DFPT Γ-point phonons, permittivity and Born charges with their ground state (26 atoms, 50 k-points, further k-points of its own for the field's response, spin-polarised): 2.5 min on 16 vCPUs (Intel Xeon).", "Together these used 14 vCPU-hours."]}}